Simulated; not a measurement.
{"material": "monolayer WSSe (Se side down) on TiSe₂", "family": "contacts to monolayer semiconductors", "design": {"channel": "Se-down-WSSe", "contact": "TiSe2", "face": null}, "system": "monolayer WSSe (Se side down) on TiSe₂", "channel": "WSSe (Se side down)", "contact": "TiSe₂", "contact_structure": "1T", "contact_face": "(0001)", "method": "One unstrained sheet on a slab of the contact, relaxed in r²SCAN+rVV10 by our DFT code, with 0.1 eV of Gaussian smearing, from a structure that the learned potential PET-MAD had chosen and relaxed. The free sheet's HSE06 band edges, with spin–orbit shifts from r²SCAN in VASP, are placed by the electrostatic potential at the sheet's innermost atoms. The values are the cells' weighted mean.", "check_against_measurements": {"summary": "Against published spectra of 18 monolayers on clean conductors (such as those of Bruix et al.), hole barriers were 0.20 eV off (root mean square, and 0.64 at worst), and the change from one channel to another 0.13 eV off, while three monolayer transistors' electron barriers (Xing et al. and Liu et al.) were 0.16 to 0.63 eV under the calculated ones. The change from one contact to another is much less sure: in those spectra it was 0.23 eV off, no better than predicting no change (0.20), and in devices, mostly of thicker flakes that were calculated as one sheet, it was 0.34 eV off against 0.42, a gain that rests on one laboratory's series, with only 5 of 14 large calculated changes measured at half their size or more. One more measured contact gave no result, as its relaxation didn't settle. A later comparison, with one spectrum each of MoSSe, WSSe, PtTe₂, phosphorene, arsenene and PbI₂ (such as that of Sakano et al.), was worse: their hole barriers were 0.38 eV off (0.73 for phosphorene), and a change of channel 0.41 eV, against 0.73 for predicting none. Beyond those, only the dichalcogenides of Mo and W, PtSe₂, InSe and GaSe were compared. The other properties, the metallic compounds and most of the other contacts weren't.", "properties": {"electron barrier": {"bar": "missed, with an error of 0.23 eV in a change of contact in spectra, against 0.20 for predicting no change, though it met the bar in devices and, over all the spectra, for a change of channel", "least_change_taken_as_resolved": "0.45 eV"}, "hole barrier": {"bar": "missed, with an error of 0.23 eV in a change of contact in spectra, against 0.20 for predicting no change, though it met the bar in devices and, over all the spectra, for a change of channel", "least_change_taken_as_resolved": "0.45 eV"}}, "failed": {"a barrier's change between two contacts, against spectra": "an error in a change of 0.23 eV, against a bar of 0.40 and 0.20 for predicting no change, though it beat that against devices"}}, "limits": "This is an ideal, clean and static contact to an undoped sheet, unlike a metal that is evaporated straight onto one. The free sheet's edges are moved rigidly, which leaves out the contact's screening of the gap and the mixing of their states. Barriers read from transistors can be far lower. Only pure Fe, Co and Ni have spin, and no charge density wave is looked for, though a contact's free top layer can relax into one. The sheet can shift one thin slab's work function by up to about 0.3 eV.", "notes": ["its edges are moved with the potential at its middle, so once carriers enter a band that lies on one side, the barriers can be off by about 0.3 eV"], "definitions": "The electron barrier is the sheet's conduction edge less the Fermi level, and the hole barrier the Fermi level less its valence edge. The spacing is between the two facing planes of atoms. The work of separation parts the two without letting either relax.", "free_sheet": {"structure": "Janus 2H", "lattice_A": [3.233, 3.233], "ionisation_energy_eV": 5.216, "electron_affinity_eV": 3.286}, "values": {"electron_barrier_eV": 1.917, "hole_barrier_eV": 0.013, "work_function_of_slab_underside_eV": 5.517, "vacuum_level_change_on_adding_sheet_eV": 0.403, "rigid_work_of_separation_J_per_m2": 0.285, "spacing_between_outer_planes_A": 3.473}, "cells": [{"contact_thickness": "2 layers", "contact_strains": [0.0119, 0.0119], "area_A2": 144.83, "weight": 0.335, "values": {"electron_barrier_eV": 1.92, "hole_barrier_eV": 0.01, "work_function_of_slab_underside_eV": 5.556, "vacuum_level_change_on_adding_sheet_eV": 0.366, "rigid_work_of_separation_J_per_m2": 0.282, "spacing_between_outer_planes_A": 3.473}, "largest_force_eV_per_A": 0.009, "structure_from_learned_potential": {"cell_A": [[12.932, 0.0, 0.0], [-6.466, 11.199, 0.0], [0.0, 0.0, 29.828]], "symbols": ["W", "S", "Se", "W", "S", "Se", "W", "S", "Se", "W", "S", "Se", "W", "S", "Se", "W", "S", "Se", "W", "S", "Se", "W", "S", "Se", "W", "S", "Se", "W", "S", "Se", "W", "S", "Se", "W", "S", "Se", "W", "S", "Se", "W", "S", "Se", "W", "S", "Se", "W", "S", "Se", "Se", "Se", "Se", "Se", "Se", "Se", "Se", "Se", "Se", "Se", "Se", "Se", "Se", "Ti", "Ti", "Ti", "Ti", "Ti", "Ti", "Ti", "Ti", "Ti", "Ti", "Ti", "Ti", "Ti", "Se", "Se", "Se", "Se", "Se", "Se", "Se", "Se", "Se", "Se", "Se", "Se", "Se", "Se", "Se", "Se", "Se", "Se", "Se", "Se", "Se", "Se", "Se", "Se", "Se", "Se", "Ti", "Ti", "Ti", "Ti", "Ti", "Ti", "Ti", "Ti", "Ti", "Ti", "Ti", "Ti", "Ti", "Se", "Se", "Se", "Se", "Se", "Se", "Se", "Se", "Se", "Se", "Se", "Se", "Se"], "positions_A": [[10.531, 0.024, 21.296], [10.541, 1.896, 22.822], [10.532, 1.885, 19.599], [8.922, 2.831, 21.299], [8.923, 4.704, 22.816], [8.927, 4.687, 19.589], [7.306, 5.632, 21.281], [7.302, 7.499, 22.808], [7.303, 7.494, 19.577], [5.682, 8.426, 21.279], [5.688, 10.289, 22.814], [5.674, 10.291, 19.586], [13.763, 0.028, 21.278], [13.77, 1.896, 22.807], [13.767, 1.891, 19.579], [12.153, 2.827, 21.281], [12.154, 4.698, 22.806], [12.151, 4.689, 19.577], [10.538, 5.631, 21.278], [10.53, 7.498, 22.808], [10.536, 7.5, 19.578], [8.915, 8.432, 21.274], [8.912, 10.296, 22.808], [8.918, 10.302, 19.578], [16.994, 0.037, 21.284], [16.993, 1.904, 22.812], [17.011, 1.905, 19.586], [15.382, 2.834, 21.274], [15.38, 4.699, 22.802], [15.386, 4.699, 19.573], [13.765, 5.63, 21.271], [13.759, 7.492, 22.809], [13.759, 7.505, 19.581], [12.145, 8.434, 21.282], [12.139, 10.297, 22.82], [12.151, 10.311, 19.595], [20.228, 0.033, 21.303], [20.231, 1.904, 22.828], [20.241, 1.899, 19.609], [18.617, 2.837, 21.291], [18.616, 4.706, 22.812], [18.628, 4.697, 19.585], [16.998, 5.631, 21.275], [16.998, 7.493, 22.809], [16.993, 7.499, 19.582], [15.376, 8.427, 21.286], [15.38, 10.29, 22.826], [15.374, 10.301, 19.605], [0.003, 0.02, 16.101], [3.481, 0.863, 16.099], [0.991, 3.46, 16.101], [-1.493, 6.041, 16.103], [-3.978, 8.622, 16.108], [6.958, 1.726, 16.08], [4.469, 4.309, 16.099], [1.998, 6.898, 16.099], [-0.488, 9.475, 16.093], [10.438, 2.605, 16.087], [7.946, 5.179, 16.099], [5.473, 7.767, 16.105], [2.994, 10.352, 16.083], [1.497, 1.42, 14.59], [4.977, 2.275, 14.585], [2.498, 4.863, 14.587], [0.016, 7.452, 14.588], [-2.479, 10.032, 14.591], [8.463, 3.145, 14.581], [5.979, 5.722, 14.591], [3.5, 8.307, 14.588], [1.008, 10.893, 14.58], [-0.986, 4.012, 14.587], [-3.47, 6.592, 14.594], [6.975, 9.171, 14.594], [10.955, 0.561, 14.584], [-0.493, 2.022, 13.083], [2.982, 2.878, 13.083], [0.498, 5.463, 13.083], [-1.99, 8.044, 13.088], [-4.475, 10.631, 13.089], [6.46, 3.744, 13.083], [3.98, 6.325, 13.084], [1.496, 8.904, 13.082], [5.468, 0.289, 13.082], [9.946, 4.608, 13.084], [7.46, 7.189, 13.091], [4.981, 9.772, 13.086], [8.955, 1.158, 13.079], [0.0, 0.0, 10.015], [3.482, 0.862, 10.015], [0.995, 3.446, 10.015], [-1.492, 6.03, 10.015], [-3.979, 8.615, 10.015], [6.963, 1.723, 10.015], [4.476, 4.308, 10.015], [1.99, 6.892, 10.015], [-0.497, 9.476, 10.015], [10.445, 2.584, 10.015], [7.958, 5.169, 10.015], [5.471, 7.753, 10.015], [2.984, 10.338, 10.015], [1.492, 1.436, 8.505], [4.974, 2.297, 8.505], [2.487, 4.882, 8.505], [0.0, 7.466, 8.505], [-2.487, 10.051, 8.505], [8.456, 3.159, 8.505], [5.969, 5.743, 8.505], [3.482, 8.328, 8.505], [0.995, 10.912, 8.505], [-0.995, 4.02, 8.505], [-3.482, 6.605, 8.505], [6.963, 9.189, 8.505], [10.942, 0.574, 8.505], [-0.497, 2.01, 7.0], [2.984, 2.872, 7.0], [0.497, 5.456, 7.0], [-1.99, 8.041, 7.0], [-4.476, 10.625, 7.0], [6.466, 3.733, 7.0], [3.979, 6.318, 7.0], [1.492, 8.902, 7.0], [5.471, 0.287, 7.0], [9.948, 4.595, 7.0], [7.461, 7.179, 7.0], [4.974, 9.764, 7.0], [8.953, 1.149, 7.0]]}, "structure_after_dft": {"cell_A": [[12.932, 0.0, 0.0], [-6.466, 11.199, 0.0], [0.0, 0.0, 29.828]], "symbols": ["W", "S", "Se", "W", "S", "Se", "W", "S", "Se", "W", "S", "Se", "W", "S", "Se", "W", "S", "Se", "W", "S", "Se", "W", "S", "Se", "W", "S", "Se", "W", "S", "Se", "W", "S", "Se", "W", "S", "Se", "W", "S", "Se", "W", "S", "Se", "W", "S", "Se", "W", "S", "Se", "Se", "Se", "Se", "Se", "Se", "Se", "Se", "Se", "Se", "Se", "Se", "Se", "Se", "Ti", "Ti", "Ti", "Ti", "Ti", "Ti", "Ti", "Ti", "Ti", "Ti", "Ti", "Ti", "Ti", "Se", "Se", "Se", "Se", "Se", "Se", "Se", "Se", "Se", "Se", "Se", "Se", "Se", "Se", "Se", "Se", "Se", "Se", "Se", "Se", "Se", "Se", "Se", "Se", "Se", "Se", "Ti", "Ti", "Ti", "Ti", "Ti", "Ti", "Ti", "Ti", "Ti", "Ti", "Ti", "Ti", "Ti", "Se", "Se", "Se", "Se", "Se", "Se", "Se", "Se", "Se", "Se", "Se", "Se", "Se"], "positions_A": [[10.532, 0.024, 21.283], [10.543, 1.895, 22.81], [10.531, 1.886, 19.587], [8.924, 2.832, 21.286], [8.925, 4.707, 22.801], [8.928, 4.688, 19.574], [7.308, 5.632, 21.264], [7.305, 7.499, 22.788], [7.302, 7.494, 19.556], [5.684, 8.425, 21.261], [5.69, 10.287, 22.798], [5.672, 10.292, 19.569], [13.764, 0.028, 21.261], [13.77, 1.895, 22.793], [13.764, 1.894, 19.562], [12.153, 2.828, 21.269], [12.155, 4.699, 22.793], [12.152, 4.692, 19.563], [10.54, 5.634, 21.263], [10.53, 7.501, 22.791], [10.537, 7.502, 19.559], [8.917, 8.433, 21.255], [8.912, 10.296, 22.79], [8.916, 10.304, 19.558], [16.994, 0.038, 21.269], [16.994, 1.904, 22.799], [17.008, 1.907, 19.571], [15.382, 2.833, 21.261], [15.383, 4.699, 22.789], [15.384, 4.699, 19.557], [13.767, 5.632, 21.26], [13.76, 7.494, 22.796], [13.76, 7.505, 19.568], [12.146, 8.436, 21.268], [12.138, 10.298, 22.806], [12.151, 10.313, 19.581], [20.23, 0.034, 21.291], [20.232, 1.905, 22.817], [20.241, 1.899, 19.596], [18.619, 2.837, 21.278], [18.619, 4.707, 22.797], [18.626, 4.696, 19.568], [17.001, 5.63, 21.261], [17.001, 7.492, 22.794], [16.991, 7.497, 19.564], [15.379, 8.428, 21.274], [15.382, 10.29, 22.814], [15.372, 10.3, 19.592], [0.008, 0.014, 16.104], [3.483, 0.857, 16.1], [0.998, 3.453, 16.099], [-1.487, 6.031, 16.104], [-3.974, 8.614, 16.118], [6.96, 1.719, 16.08], [4.47, 4.304, 16.097], [2.001, 6.889, 16.097], [-0.485, 9.466, 16.093], [10.446, 2.598, 16.086], [7.948, 5.171, 16.101], [5.476, 7.758, 16.108], [2.998, 10.343, 16.083], [1.494, 1.439, 14.59], [4.971, 2.296, 14.585], [2.49, 4.883, 14.583], [0.007, 7.466, 14.588], [-2.484, 10.048, 14.599], [8.454, 3.165, 14.586], [5.968, 5.746, 14.594], [3.49, 8.33, 14.588], [0.999, 10.912, 14.584], [-0.992, 4.028, 14.585], [-3.48, 6.609, 14.602], [6.968, 9.193, 14.604], [10.948, 0.582, 14.587], [-0.49, 2.013, 13.083], [2.986, 2.87, 13.082], [0.5, 5.456, 13.08], [-1.99, 8.037, 13.092], [-4.472, 10.621, 13.094], [6.464, 3.737, 13.085], [3.985, 6.319, 13.084], [1.498, 8.897, 13.083], [5.47, 0.28, 13.086], [9.947, 4.602, 13.087], [7.464, 7.183, 13.096], [4.986, 9.764, 13.09], [8.958, 1.151, 13.082], [0.0, 0.0, 10.03], [3.482, 0.862, 10.03], [0.995, 3.446, 10.03], [-1.492, 6.03, 10.03], [-3.979, 8.615, 10.03], [6.963, 1.723, 10.03], [4.476, 4.308, 10.03], [1.99, 6.892, 10.03], [-0.497, 9.476, 10.03], [10.445, 2.584, 10.03], [7.958, 5.169, 10.03], [5.471, 7.753, 10.03], [2.984, 10.338, 10.03], [1.492, 1.436, 8.529], [4.974, 2.297, 8.529], [2.487, 4.882, 8.529], [0.0, 7.466, 8.529], [-2.487, 10.051, 8.529], [8.456, 3.159, 8.529], [5.969, 5.743, 8.529], [3.482, 8.328, 8.529], [0.995, 10.912, 8.529], [-0.995, 4.02, 8.529], [-3.482, 6.605, 8.529], [6.963, 9.189, 8.529], [10.942, 0.574, 8.529], [-0.497, 2.01, 7.019], [2.984, 2.872, 7.019], [0.497, 5.456, 7.019], [-1.99, 8.041, 7.019], [-4.476, 10.625, 7.019], [6.466, 3.733, 7.019], [3.979, 6.318, 7.019], [1.492, 8.902, 7.019], [5.471, 0.287, 7.019], [9.948, 4.595, 7.019], [7.461, 7.179, 7.019], [4.974, 9.764, 7.019], [8.953, 1.149, 7.019]]}}, {"contact_thickness": "2 layers", "contact_strains": [-0.006, -0.006], "area_A2": 171.99, "weight": 0.665, "values": {"electron_barrier_eV": 1.915, "hole_barrier_eV": 0.015, "work_function_of_slab_underside_eV": 5.497, "vacuum_level_change_on_adding_sheet_eV": 0.422, "rigid_work_of_separation_J_per_m2": 0.286, "spacing_between_outer_planes_A": 3.473}, "largest_force_eV_per_A": 0.024, "structure_from_learned_potential": {"cell_A": [[-1.616, -13.999, 0.0], [11.315, -8.4, 0.0], [0.0, 0.0, 29.91]], "symbols": ["W", "S", "Se", "W", "S", "Se", "W", "S", "Se", "W", "S", "Se", "W", "S", "Se", "W", "S", "Se", "W", "S", "Se", "W", "S", "Se", "W", "S", "Se", "W", "S", "Se", "W", "S", "Se", "W", "S", "Se", "W", "S", "Se", "W", "S", "Se", "W", "S", "Se", "W", "S", "Se", "W", "S", "Se", "W", "S", "Se", "W", "S", "Se", "Se", "Se", "Se", "Se", "Se", "Se", "Se", "Se", "Se", "Se", "Se", "Se", "Se", "Se", "Se", "Se", "Ti", "Ti", "Ti", "Ti", "Ti", "Ti", "Ti", "Ti", "Ti", "Ti", "Ti", "Ti", "Ti", "Ti", "Ti", "Ti", "Se", "Se", "Se", "Se", "Se", "Se", "Se", "Se", "Se", "Se", "Se", "Se", "Se", "Se", "Se", "Se", "Se", "Se", "Se", "Se", "Se", "Se", "Se", "Se", "Se", "Se", "Se", "Se", "Se", "Se", "Se", "Se", "Ti", "Ti", "Ti", "Ti", "Ti", "Ti", "Ti", "Ti", "Ti", "Ti", "Ti", "Ti", "Ti", "Ti", "Ti", "Ti", "Se", "Se", "Se", "Se", "Se", "Se", "Se", "Se", "Se", "Se", "Se", "Se", "Se", "Se", "Se", "Se"], "positions_A": [[4.038, -28.483, 21.378], [4.039, -26.616, 22.907], [4.041, -26.619, 19.677], [2.425, -25.681, 21.377], [2.422, -23.816, 22.908], [2.423, -23.813, 19.677], [0.805, -22.884, 21.378], [0.808, -21.017, 22.908], [0.807, -21.02, 19.68], [8.887, -31.286, 21.381], [8.888, -29.416, 22.91], [8.89, -29.416, 19.693], [7.269, -28.48, 21.381], [7.271, -26.614, 22.909], [7.278, -26.615, 19.681], [5.654, -25.685, 21.377], [5.654, -23.817, 22.907], [5.651, -23.817, 19.683], [4.036, -22.882, 21.378], [4.039, -21.015, 22.906], [4.044, -21.012, 19.683], [2.421, -20.081, 21.376], [2.422, -18.217, 22.907], [2.422, -18.215, 19.677], [0.806, -17.283, 21.377], [0.804, -15.416, 22.907], [0.804, -15.412, 19.684], [10.508, -28.482, 21.381], [10.506, -26.615, 22.909], [10.509, -26.617, 19.68], [8.889, -25.682, 21.378], [8.888, -23.816, 22.908], [8.888, -23.82, 19.677], [7.272, -22.886, 21.378], [7.274, -21.017, 22.906], [7.277, -21.022, 19.683], [5.658, -20.081, 21.378], [5.656, -18.217, 22.908], [5.661, -18.217, 19.677], [4.038, -17.287, 21.377], [4.039, -15.419, 22.908], [4.038, -15.422, 19.684], [2.422, -14.484, 21.38], [2.424, -12.616, 22.907], [2.431, -12.617, 19.684], [0.806, -11.684, 21.377], [0.806, -9.819, 22.908], [0.806, -9.818, 19.68], [10.502, -22.881, 21.377], [10.505, -21.016, 22.907], [10.51, -21.015, 19.676], [8.89, -20.083, 21.376], [8.887, -18.218, 22.908], [8.887, -18.214, 19.68], [7.271, -17.282, 21.378], [7.27, -15.416, 22.909], [7.274, -15.414, 19.681], [7.275, -16.796, 16.182], [4.447, -14.684, 16.176], [1.606, -12.595, 16.175], [-1.21, -10.496, 16.18], [7.674, -13.296, 16.182], [4.85, -11.195, 16.185], [2.022, -9.091, 16.183], [-0.809, -6.994, 16.161], [8.088, -9.792, 16.176], [5.249, -7.699, 16.175], [2.424, -5.59, 16.182], [-0.408, -3.493, 16.184], [8.482, -6.288, 16.176], [5.654, -4.194, 16.185], [2.834, -2.101, 16.175], [-0.001, 0.009, 16.184], [8.503, -15.184, 14.641], [5.678, -13.082, 14.641], [2.849, -10.985, 14.652], [0.021, -8.887, 14.644], [8.912, -11.686, 14.646], [6.082, -9.585, 14.647], [3.25, -7.486, 14.644], [0.426, -5.383, 14.643], [9.315, -8.184, 14.647], [6.485, -6.086, 14.646], [3.659, -3.987, 14.641], [0.827, -1.885, 14.652], [8.103, -18.682, 14.644], [5.273, -16.586, 14.652], [2.445, -14.485, 14.646], [-0.386, -12.386, 14.639], [6.463, -14.93, 13.115], [3.635, -12.826, 13.116], [0.81, -10.729, 13.115], [9.294, -17.03, 13.114], [6.871, -11.427, 13.115], [4.04, -9.331, 13.118], [1.213, -7.229, 13.114], [9.698, -13.527, 13.114], [7.273, -7.929, 13.116], [4.445, -5.83, 13.114], [1.615, -3.727, 13.116], [10.104, -10.028, 13.118], [6.059, -18.426, 13.118], [3.235, -16.328, 13.116], [0.402, -14.232, 13.116], [8.888, -20.528, 13.114], [7.274, -16.799, 10.065], [4.445, -14.699, 10.065], [1.616, -12.599, 10.065], [-1.212, -10.5, 10.065], [7.678, -13.299, 10.065], [4.85, -11.199, 10.065], [2.021, -9.1, 10.065], [-0.808, -7.0, 10.065], [8.082, -9.8, 10.065], [5.254, -7.7, 10.065], [2.425, -5.6, 10.065], [-0.404, -3.5, 10.065], [8.487, -6.3, 10.065], [5.658, -4.2, 10.065], [2.829, -2.1, 10.065], [0.0, 0.0, 10.065], [8.487, -15.166, 8.531], [5.658, -13.066, 8.531], [2.829, -10.966, 8.531], [0.0, -8.866, 8.531], [8.891, -11.666, 8.531], [6.062, -9.566, 8.531], [3.233, -7.466, 8.531], [0.404, -5.366, 8.531], [9.295, -8.166, 8.531], [6.466, -6.066, 8.531], [3.637, -3.966, 8.531], [0.808, -1.867, 8.531], [8.082, -18.666, 8.531], [5.254, -16.566, 8.531], [2.425, -14.466, 8.531], [-0.404, -12.366, 8.531], [6.466, -14.933, 7.0], [3.637, -12.833, 7.0], [0.808, -10.733, 7.0], [9.295, -17.032, 7.0], [6.87, -11.433, 7.0], [4.041, -9.333, 7.0], [1.212, -7.233, 7.0], [9.699, -13.533, 7.0], [7.274, -7.933, 7.0], [4.445, -5.833, 7.0], [1.616, -3.733, 7.0], [10.103, -10.033, 7.0], [6.062, -18.432, 7.0], [3.233, -16.332, 7.0], [0.404, -14.233, 7.0], [8.891, -20.532, 7.0]]}, "structure_after_dft": {"cell_A": [[-1.616, -13.999, 0.0], [11.315, -8.4, 0.0], [0.0, 0.0, 29.91]], "symbols": ["W", "S", "Se", "W", "S", "Se", "W", "S", "Se", "W", "S", "Se", "W", "S", "Se", "W", "S", "Se", "W", "S", "Se", "W", "S", "Se", "W", "S", "Se", "W", "S", "Se", "W", "S", "Se", "W", "S", "Se", "W", "S", "Se", "W", "S", "Se", "W", "S", "Se", "W", "S", "Se", "W", "S", "Se", "W", "S", "Se", "W", "S", "Se", "Se", "Se", "Se", "Se", "Se", "Se", "Se", "Se", "Se", "Se", "Se", "Se", "Se", "Se", "Se", "Se", "Ti", "Ti", "Ti", "Ti", "Ti", "Ti", "Ti", "Ti", "Ti", "Ti", "Ti", "Ti", "Ti", "Ti", "Ti", "Ti", "Se", "Se", "Se", "Se", "Se", "Se", "Se", "Se", "Se", "Se", "Se", "Se", "Se", "Se", "Se", "Se", "Se", "Se", "Se", "Se", "Se", "Se", "Se", "Se", "Se", "Se", "Se", "Se", "Se", "Se", "Se", "Se", "Ti", "Ti", "Ti", "Ti", "Ti", "Ti", "Ti", "Ti", "Ti", "Ti", "Ti", "Ti", "Ti", "Ti", "Ti", "Ti", "Se", "Se", "Se", "Se", "Se", "Se", "Se", "Se", "Se", "Se", "Se", "Se", "Se", "Se", "Se", "Se"], "positions_A": [[4.038, -28.484, 21.363], [4.041, -26.617, 22.893], [4.041, -26.619, 19.661], [2.428, -25.68, 21.363], [2.422, -23.815, 22.893], [2.422, -23.812, 19.661], [0.805, -22.885, 21.362], [0.808, -21.019, 22.893], [0.806, -21.021, 19.663], [8.887, -31.285, 21.366], [8.889, -29.416, 22.896], [8.889, -29.416, 19.679], [7.271, -28.48, 21.366], [7.274, -26.614, 22.893], [7.278, -26.614, 19.663], [5.656, -25.685, 21.362], [5.653, -23.818, 22.894], [5.648, -23.816, 19.67], [4.036, -22.88, 21.366], [4.04, -21.012, 22.894], [4.044, -21.01, 19.671], [2.422, -20.082, 21.362], [2.422, -18.217, 22.893], [2.42, -18.216, 19.661], [0.807, -17.281, 21.363], [0.803, -15.414, 22.894], [0.803, -15.409, 19.671], [10.509, -28.483, 21.366], [10.508, -26.616, 22.893], [10.51, -26.618, 19.663], [8.892, -25.683, 21.363], [8.889, -23.818, 22.893], [8.886, -23.819, 19.661], [7.272, -22.888, 21.366], [7.276, -21.019, 22.894], [7.276, -21.024, 19.67], [5.661, -20.082, 21.366], [5.658, -18.216, 22.894], [5.66, -18.217, 19.661], [4.04, -17.288, 21.363], [4.04, -15.421, 22.894], [4.035, -15.424, 19.67], [2.423, -14.483, 21.368], [2.427, -12.615, 22.894], [2.432, -12.617, 19.67], [0.809, -11.684, 21.363], [0.806, -9.819, 22.894], [0.803, -9.82, 19.663], [10.501, -22.88, 21.363], [10.506, -21.014, 22.893], [10.508, -21.014, 19.661], [8.891, -20.082, 21.362], [8.886, -18.216, 22.893], [8.885, -18.213, 19.663], [7.272, -17.28, 21.363], [7.271, -15.415, 22.894], [7.272, -15.412, 19.663], [7.279, -16.808, 16.2], [4.455, -14.693, 16.188], [1.608, -12.602, 16.188], [-1.205, -10.507, 16.194], [7.676, -13.304, 16.193], [4.855, -11.205, 16.197], [2.028, -9.099, 16.201], [-0.804, -7.003, 16.177], [8.095, -9.803, 16.187], [5.252, -7.71, 16.187], [2.43, -5.598, 16.194], [-0.406, -3.502, 16.2], [8.486, -6.296, 16.187], [5.659, -4.203, 16.197], [2.838, -2.114, 16.187], [0.004, -0.001, 16.197], [8.491, -15.164, 14.661], [5.666, -13.062, 14.648], [2.838, -10.963, 14.668], [0.01, -8.868, 14.661], [8.9, -11.667, 14.658], [6.071, -9.565, 14.661], [3.238, -7.464, 14.657], [0.414, -5.362, 14.661], [9.303, -8.164, 14.661], [6.473, -6.064, 14.662], [3.647, -3.966, 14.648], [0.815, -1.864, 14.667], [8.092, -18.662, 14.657], [5.262, -16.566, 14.667], [2.433, -14.464, 14.666], [-0.398, -12.366, 14.649], [6.469, -14.94, 13.131], [3.636, -12.834, 13.132], [0.814, -10.734, 13.131], [9.298, -17.037, 13.132], [6.874, -11.434, 13.128], [4.043, -9.339, 13.133], [1.216, -7.236, 13.132], [9.701, -13.536, 13.131], [7.277, -7.936, 13.133], [4.449, -5.838, 13.128], [1.616, -3.735, 13.13], [10.109, -10.036, 13.133], [6.063, -18.433, 13.133], [3.24, -16.334, 13.132], [0.407, -14.24, 13.132], [8.891, -20.536, 13.128], [7.274, -16.799, 10.066], [4.445, -14.699, 10.066], [1.616, -12.599, 10.066], [-1.212, -10.5, 10.066], [7.678, -13.299, 10.066], [4.85, -11.199, 10.066], [2.021, -9.1, 10.066], [-0.808, -7.0, 10.066], [8.082, -9.8, 10.066], [5.254, -7.7, 10.066], [2.425, -5.6, 10.066], [-0.404, -3.5, 10.066], [8.487, -6.3, 10.066], [5.658, -4.2, 10.066], [2.829, -2.1, 10.066], [0.0, 0.0, 10.066], [8.487, -15.166, 8.54], [5.658, -13.066, 8.54], [2.829, -10.966, 8.54], [0.0, -8.866, 8.54], [8.891, -11.666, 8.54], [6.062, -9.566, 8.54], [3.233, -7.466, 8.54], [0.404, -5.366, 8.54], [9.295, -8.166, 8.54], [6.466, -6.066, 8.54], [3.637, -3.966, 8.54], [0.808, -1.867, 8.54], [8.082, -18.666, 8.54], [5.254, -16.566, 8.54], [2.425, -14.466, 8.54], [-0.404, -12.366, 8.54], [6.466, -14.933, 7.006], [3.637, -12.833, 7.006], [0.808, -10.733, 7.006], [9.295, -17.032, 7.006], [6.87, -11.433, 7.006], [4.041, -9.333, 7.006], [1.212, -7.233, 7.006], [9.699, -13.533, 7.006], [7.274, -7.933, 7.006], [4.445, -5.833, 7.006], [1.616, -3.733, 7.006], [10.103, -10.033, 7.006], [6.062, -18.432, 7.006], [3.233, -16.332, 7.006], [0.404, -14.233, 7.006], [8.891, -20.532, 7.006]]}}], "notes_on_the_results": {"notes": ["the sheet is polar, so its ionisation energy and affinity are those of the side that faces the contact; on the free sheet's far side the vacuum level differs from that side's by +0.71 eV, in r²SCAN"]}, "run_times": ["starting structure from the learned potential PET-MAD, 2 runs (126 to 153 atoms): 34 to 39 s each on 16 vCPUs (AMD EPYC).", "r²SCAN+rVV10 relaxation in our DFT code, 2 runs (126 to 153 atoms): 906 to 1,522 s each on 60 vCPUs (Intel Xeon).", "r²SCAN+rVV10 single point in our DFT code, 2 runs (126 to 153 atoms): 331 to 386 s each on 60 vCPUs (Intel Xeon).", "r²SCAN+rVV10 single points on the whole and its two parts in our DFT code, 2 runs (126 to 153 atoms): 224 to 476 s each on 60 vCPUs (AMD EPYC, Intel Xeon)."]}